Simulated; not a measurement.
{"formula": "C10H18", "space_group": "P2_1/c", "property": "band gap", "method": {"name": "HSE06, without phonons or spin–orbit coupling, but for the values that name the coupling", "program": "dft", "known_error": "In our tests on crystals of molecules or rare-gas atoms, HSE06's gap was 2 to 4.6 eV narrower than our G₀W₀'s and 3.8 narrower than one measured band gap, though 0.3 above one edge of absorption."}, "notes": ["HSE06's band edges were sought on its k-mesh, at points where the ground state's bands lie at or near their edges, and where its own levels pointed to a narrower gap. So a place that symmetry doesn't fix is usually taken from those bands, and is only rough.", "Coordinates of k are in the reciprocal axes of the conventional cell."], "values": {"band_gap_eV": 5.89, "gap_type": "indirect", "valence_top_at": "zone-boundary point k = (0.5, 0.5, −0.5)", "conduction_bottom_at": "near k = (0.22, 0, −0.5)", "least_direct_gap_eV": 6.1, "least_direct_gap_at": "near k = (0.33, 0, −0.42)", "band_gap_with_spin_orbit_eV": 5.88}, "structure": {"cell": {"a": 11.499, "b": 4.774, "c": 8.469, "beta": 106.59}, "sites": [["C", "4e", 0.0628, 0.061, 0.0096], ["C", "4e", 0.1253, 0.5641, 0.3901], ["C", "4e", 0.2521, 0.0569, 0.9106], ["C", "4e", 0.3149, 0.5826, 0.3], ["C", "4e", 0.4136, 0.7407, 0.3527], ["H", "4e", 0.0555, 0.2111, 0.4922], ["H", "4e", 0.0689, 0.5319, 0.2631], ["H", "4e", 0.12, 0.0275, 0.1361], ["H", "4e", 0.1328, 0.7084, 0.9083], ["H", "4e", 0.2441, 0.2824, 0.8842], ["H", "4e", 0.2738, 0.5547, 0.168], ["H", "4e", 0.3067, 0.0345, 0.0391], ["H", "4e", 0.4559, 0.6564, 0.7691], ["H", "4e", 0.4566, 0.7304, 0.9836]], "relaxed_in": "r²SCAN+rVV10", "starting_structure": "a measured one from the Crystallography Open Database"}, "ground_state": {"method": "r²SCAN+rVV10", "program": "dft", "energy_above_hull_meV_per_atom": 109, "band_gap_eV": 4.92, "magnetic_order": "none"}, "notes_on_the_results": {"notes": ["The gap with spin–orbit coupling is HSE06's, less the 0.01 eV that the coupling takes from the gap in r²SCAN on this structure.", "The remaining notes are on the crystal's structure and ground state.", "Its volume ends 8% smaller than in the measured structure from which it began. The calculation leaves out thermal and zero-point expansion."]}, "run_times": {"this_property": ["HSE06 single point with band energies (56 atoms, 12 k-points, bands at 8 k-points): 18 s on 16 vCPUs (AMD EPYC).", "r²SCAN single point, 2 runs (56 atoms): 4 s (24 k-points) and 9 s (96 k-points) on 16 vCPUs (AMD EPYC).", "r²SCAN single point with band energies, 3 runs (56 atoms, 24 k-points): from 7 s (bands at 36 k-points) to 16 s (bands at 74 k-points) on 16 vCPUs (AMD EPYC), summing to 30 s.", "r²SCAN+SOC single point with band energies (56 atoms, 24 k-points, with a search for the band edges over many further k-points): 20 s on 16 vCPUs (AMD EPYC).", "Together these used 22 vCPU-minutes.", "Of these, the runs added for a study of the band edges with spin–orbit coupling (methods run: r²SCAN, r²SCAN+SOC) used 17 vCPU-minutes.", "A calculation may also rest on runs that weren't added for it."]}}